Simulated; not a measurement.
{"formula": "CuNbS3", "space_group": "Pnma", "property": "point defect", "of": {"defect": "interstitial H"}, "method": {"name": "DD-RSH-CAM supercell at one k-point, with the atoms held where r²SCAN left them after a search in PBEsol, and corrected for its size", "program": "VASP 6.6.1, with our DFT code for the band gap and the permittivities, and pydefect 0.10.1 for the correction"}, "notes": ["Only its likeliest places were calculated, so a lower one may have been missed. Only the nearest neighbours are listed, so longer bonds may be left out.", "The remaining notes are on the crystal's structure and ground state.", "r²SCAN puts Cu's and Ag's filled d levels too high, so such a compound's gap is typically 0.6 to 1.1 eV too narrow, and can close."], "caution": "Some of these results are doubtful; see the notes after them.", "structure": {"cell": {"a": 9.542, "b": 3.512, "c": 11.926}, "sites": [["Cu", "4c", 0.2287, 0.25, 0.2132], ["Nb", "4c", 0.3944, 0.25, 0.8657], ["S", "4c", 0.277, 0.25, 0.3988], ["S", "4c", 0.4182, 0.25, 0.0986], ["S", "4c", 0.4157, 0.25, 0.6748]], "relaxed_in": "r²SCAN", "starting_structure": "a calculated one from the Open Quantum Materials Database"}, "values": {"host_band_gap_eV": 1.02, "stable_charges": [1, 0], "transition_levels": [{"charges": "+1/0", "above_valence_band_eV": null, "below_conduction_band_eV": null}]}, "ground_state": {"method": "r²SCAN", "program": "our DFT code", "energy_above_hull_meV_per_atom": 0, "magnetic_order": "none"}, "notes_on_the_results": {"notes": ["Those differ slightly, which adds to the error of any difference between the runs, and can by itself fail a check.", "Charges from +1 to −1 were calculated, in a supercell of 60 atoms whose images lie 9.5 Å apart. There, at one mean-value k-point, away from Γ, VASP relaxed twelve defect structures with PBEsol, and then, with r²SCAN, the best at each charge that the defect held. A relaxation stops, often at its first step in the second functional, once it is predicted to gain under 4 meV more in the first or 8 meV in the second, and that gain is counted. One that runs out of steps may have up to 50 meV left. The size correction (after Kumagai and Oba) uses a static permittivity of 9 to 55 by axis, from our DFT code's perturbation theory with r²SCAN. That functional gives this crystal a direct gap of only 0.54 eV, so the permittivity is a rough one, from a coarse k-mesh that avoids the points of high symmetry.", "VASP then ran DD-RSH-CAM on three of the defect's structures and on the perfect cell, with the atoms held. Those are the states that were stable in r²SCAN or might become so, and the hybrid hasn't tested any other charge. The valence-band top is the perfect cell's highest level, moved by r²SCAN's step from its k-point to the true top, and the gap of 1.0 eV is DD-RSH-CAM's by our DFT code. DD-RSH-CAM's share of exact exchange falls from 100% at short range to 8% at long range, which is the inverse of the crystal's electronic permittivity, and is half way between at 0.4 Å. Where a band edge is made of d levels whose shell isn't full, DD-RSH-CAM's gap can be far too wide: by 1 to 3 eV in the monoxides from MnO to NiO (Liu et al., 2020, J. Phys.: Condens. Matter 32, 015502). In our tests it is 0.7 eV too wide in TiO₂, whose shell is empty, and in LiCoO₂, whose cobalt has no moment, it is 6.5 eV where HSE06 gives 4.2. In our tests DD-RSH-CAM gives Cu₂O its measured gap, but makes those of CuCl, CuBr and CuI 0.5 to 0.8 eV too wide.", "A carrier that is widely spread in r²SCAN isn't shown to be localised in the hybrid. In so small a cell its exchange with itself and the size correction then make its level too deep, so that isn't settled.", "As the Fermi level rises through the gap, the defect's charge goes from +1 to 0. (+1/0) isn't settled, and came out 0.64 eV above the valence-band top and 0.39 eV below the conduction-band bottom. No negative state was found to be stable in the gap (though −1 misses by under 0.01 eV).", "Counting from the valence-band top, the study from r²SCAN's energies, in HSE06's gap of 1.0 eV, has (+1/0) at 0.91 eV. That puts (+1/0) 0.10 eV below HSE06's conduction-band bottom.", "At a charge of +1, it has 1 S at 1.36 Å. At a charge of 0, with one unpaired electron and 85% of the atoms' spin on three Nb, it has 1 S at 1.36 Å."], "on_the_method": {"known_error": "This sort of defect wasn't checked systematically, but donors' levels deeper than 0.1 eV were 0.4 eV from measured ones on average, and anion vacancies' 0.2 eV."}}, "run_times": {"this_property": ["Our DFT code, r²SCAN DFPT permittivity and Born charges with their ground state (20 atoms, 96 k-points, 420-point k-mesh for the density and further k-points of its own for the field's response): 3.9 min on 16 vCPUs (Intel Xeon).", "Our DFT code, RPA@r²SCAN dielectric matrix at one q-point with its ground state (20 atoms, 3 k-points, 1,667 empty bands, 150 eV screening cutoff): 33 s on 16 vCPUs (AMD EPYC).", "Our DFT code, DD-RSH-CAM single point (20 atoms, 48 k-points): 74 s on 32 vCPUs (AMD EPYC).", "Our DFT code, DD-RSH-CAM's screened stand-in single point with band energies (20 atoms, 48 k-points, bands at 3 k-points): 5.6 min on 32 vCPUs (Intel Xeon).", "Our DFT code, r²SCAN single point (20 atoms, 24 k-points): 18 s on 4 vCPUs (Intel Xeon).", "Our DFT code, HSE06 single point with band energies (20 atoms, 48 k-points, bands at 3 k-points): 2.5 min on 32 vCPUs (Intel Xeon).", "Our DFT code, r²SCAN single point with band energies (20 atoms, 48 k-points, bands at 4 k-points): 21 s on 4 vCPUs (Intel Xeon).", "Our DFT code, r²SCAN DFPT permittivity and Born charges with their ground state (20 atoms, 24 k-points): 5.8 min on 16 vCPUs (Intel Xeon).", "Our DFT code, r²SCAN DFPT Γ-point phonons with their ground state (20 atoms, 24 k-points): 45 min on 16 vCPUs (Intel Xeon).", "pydefect, finite-size charge corrections, 14 runs: 2 to 4 s each on 4 vCPUs (AMD EPYC), summing to 32 s.", "Its runs, timed or not, include those on the perfect crystal, and the semilocal search for the defect's structures."]}}